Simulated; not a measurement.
{"formula": "InSe", "space_group": "P-6m2", "property": "electronic permittivity and Born charges", "method": {"name": "HSE06 perturbation theory, with the ions held, on the structure from r²SCAN+rVV10", "program": "dft", "known_error": "In our tests of HSE06 on 19 crystals without moments, the electronic permittivity was typically 2% from the measured one, and at worst 35% too low."}, "notes": ["The structure's stability wasn't tested in HSE06."], "caution": "Some of these results are doubtful; see the notes after them.", "structure": {"cell": {"a": 4.019, "c": 16.835}, "sites": [["In", "2g", 0, 0, 0.0827], ["In", "2h", "1/3", "2/3", 0.4173], ["Se", "2g", 0, 0, 0.342], ["Se", "2i", "2/3", "1/3", 0.158]], "relaxed_in": "r²SCAN+rVV10", "starting_structure": "a calculated one from the Materials Project"}, "values": {"electronic_permittivity": null, "refractive_index": null, "principal_refractive_indices": null, "birefringence": null, "reflectance_below_the_gap": null, "electronic_polarisability_Å3_per_formula_unit": null, "electronic_permittivity_tensor": null, "born_charges_e": null}, "ground_state": {"method": "r²SCAN+rVV10", "program": "dft", "energy_above_hull_meV_per_atom": 0, "magnetic_order": "none"}, "notes_on_the_results": {"notes": ["The numbers that follow are only as calculated, and are too unsure to count as results. The response to a field didn't converge with the k-points of our usual mesh, and no finer one was run.", "Electronic permittivity ε∞, with the ions held: 7.05 in the plane of a and b and 6.58 along c, with a mean of 6.89. Well below the gap and above the vibrations, the mean gives a refractive index of 2.626, and the birefringence is 0.092, with the lower index for a field along c.", "Born charges in e, as means over directions: In1 +2.00 (principal values +1.19, +2.41 and +2.41), In2 +2.01 (principal values +1.15, +2.44 and +2.44), Se1 −1.99 (principal values −2.42, −2.42 and −1.15), Se2 −2.02 (principal values −2.43, −2.43 and −1.19).", "Where the gap without exact exchange is narrow or closed, as it is here, HSE06's electronic permittivity can be far off.", "The remaining notes are on the crystal's structure and ground state.", "At its size, the gap in r²SCAN+rVV10 is typically 20 to 40% too narrow, by our tests, and can be under half the real one."]}, "run_times": {"this_property": ["HSE06 single point (8 atoms, 72 k-points): 53 s on 16 vCPUs (Intel Xeon).", "HSE06 DFPT permittivity and Born charges with their ground state (8 atoms, 72 k-points): 14 min on 16 vCPUs (Intel Xeon).", "Together these used 3.8 vCPU-hours."]}}